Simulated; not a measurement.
{"fragment": "CH3N(C)CH3", "formula": "C3H6N", "face": "NiAl(110)", "about": "Part of a network of reactions for the thermal atomic layer deposition of NiAl on itself. The slab was cut from the crystal at rev-vdW-DF2's lattice (a = 2.881 Å), and is 6.2 Å thick, with its lowest 50% of atoms held and Al and Ni outermost. In rev-vdW-DF2 it had the lowest surface energy of 8 endings of 5 low-index faces that aren't polar, each in its smallest cell, at chemical potentials midway between those of the film's equilibria with its two neighbouring solids. In rev-vdW-DF2's tests of this slab with Cl, CO and an adatom, a finer k-mesh than the energies' moved an energy of adsorption by up to 0.02 eV (1.2%), a wider cell (where the site was the same) by 0.01 eV (1.1%), and more held layers by 0.04 eV (2.9%), where the percentages are of those energies' mean size.", "method": "Plane-wave PAW DFT. rev-vdW-DF2 made the structures and vibrations, from starts that learned potentials proposed, and r²SCAN+rVV10, optB88-vdW and RPBE are single points on those structures. optB88-vdW is close kin to rev-vdW-DF2, so their agreement shows little, and RPBE has no dispersion, so it binds large fragments too weakly. A star marks what is adsorbed. Each fragment is alone in its cell on a clean face, where a film that grows is crowded and rough. Energies are electronic, with no zero-point energy unless they say so. The slab is Al32Ni32, with its lowest 32 atoms held, in a cell of 0.94 nm² by 22.5 Å, with a dipole correction. Its k-mesh is 2×2 shifted for structures and 3×3 for energies, which are extrapolated from a Gaussian smearing of 0.2 eV. Each energy had a search for lower electronic states. rev-vdW-DF2's also tested for a magnet, and the other methods have spin only where it found one. Free molecules and solids were relaxed in rev-vdW-DF2 too, in cells and meshes of their own, and each method has one cutoff for them and the slab. Atoms count as bonded within 1.22 times the sum of their covalent radii plus 0.1 Å, and hollows of different stacking aren't told apart. Wavenumbers are with the slab held still, so by the reduced mass the stretch of a bond to one of its atoms is too low, by up to about half where that atom is much the lighter.", "search": "The learned potential PET-MAD relaxed 112 starts, which were made by docking it at random sites. It then tried 64 changes to the lowest. Another learned potential relaxed 144 more starts. DFT relaxed 3 of the proposed structures.", "known_errors": ["Against 9 binding energies of H, O and small molecules on Ru, Rh and Ir, derived from measurements, the mean absolute error was 0.33 eV (29% of the mean size) in rev-vdW-DF2, 0.49 (43%) in r²SCAN+rVV10, 0.33 (29%) in optB88-vdW and 0.29 (25%) in RPBE. In rev-vdW-DF2, all of them were too strong. RPBE's error is mostly that of NH₃ and two alkanes, which it binds too weakly or not at all. In rev-vdW-DF2, 7 differences between them of over 0.2 eV (0.61 on average) were 25% off, and 100% had the right sign. So rev-vdW-DF2 missed our pass mark (0.2 eV and 25%, with differences under 50% off and 85% right in sign). Trends between faces are barely tested. No measured case had a halogen, a precursor or a large ligand, or was on Mo or a compound.", "A random 75 early fragments were searched again, about three times as hard and from another seed. In rev-vdW-DF2 that found a state over 0.1 eV lower (3% of a mean formation energy) in 6 of them, by at most 0.8 eV. The larger ones among them had had about 50 to 65 starts on PET-MAD, where later ones have 112."], "formation_energy_eV": {"reaction": "3 CH4(g) + NH3(g) → CH3N(C)CH3* + 4.5 H2(g)", "rev-vdW-DF2": 3.22, "r²SCAN+rVV10": 3.53, "optB88-vdW": 3.23, "RPBE": 4.46, "range": "1.24 eV, 34% of their mean size (0.31 eV without RPBE)", "signs": "agree"}, "in_rev-vdW-DF2": {"bonded": "C to 2 Al and 2 Ni", "bonds_to_the_slab_Å": {"C1–Ni(s)": [1.91, 1.91], "C1–Al(s)": [2.32, 2.36]}, "own_bonds_Å": {"C1–N2": 1.35, "N2–C3": 1.46, "N2–C7": 1.46}, "bader_charge_e": -0.68, "bader_charges_e": {"C1": -0.38, "N2": -1.09, "C3": 0.32, "C7": 0.32}, "work_function_eV": {"clean": 4.89, "with_it": 3.85}, "d_band_centre_of_the_bonded_atoms_when_clean_eV": -1.53, "largest_move_of_a_slab_atom_Å": 0.13, "wavenumbers_cm-1": "53 76 81 87 115 225 234 290 357 461 658 847 1012 1051 1092 1116 1186 1331 1376 1410 1414 1428 1432 1465 2903 2908 2974 2975 3032 3033", "poses_and_their_eV_above_it_on_the_structures_mesh": [["C to 2 Al and 2 Ni", 0.0], ["C to 1 Al and 2 Ni", 0.17]], "structure_Å": "C1 0.00 0.00 1.11; N2 0.01 -0.01 2.46; C3 0.82 0.93 3.23; H4 0.25 1.26 4.12; H5 1.08 1.78 2.60; H6 1.75 0.44 3.58; C7 -0.60 -1.08 3.23; H8 -1.11 -0.66 4.11; H9 -1.32 -1.62 2.60; H10 0.17 -1.79 3.58; Al(s) -1.66 1.17 -0.01; Al(s) 1.70 -1.20 -0.02; Ni(s) -0.85 -1.24 -0.07; Ni(s) 0.89 1.22 -0.07"}, "run_times": ["a search for a fragment's poses with the learned potential PET-MAD (74 atoms): 478 s on 16 vCPUs (AMD EPYC).", "relaxations with a learned potential, and not DFT (74 atoms): 24 s on one shared H100.", "rev-vdW-DF2 relaxation of a slab, 4 runs (64 to 74 atoms): 23 to 182 s each on 16 vCPUs (AMD EPYC).", "rev-vdW-DF2 single point on a slab, with a search for lower electronic states, 3 runs (64 to 74 atoms): 11 to 260 s each on 16 vCPUs (AMD EPYC).", "r²SCAN+rVV10 single point on a slab, with a search for lower electronic states, 2 runs (64 to 74 atoms): 71 to 111 s each on 16 vCPUs (AMD EPYC).", "optB88-vdW single point on a slab, with a search for lower electronic states, 2 runs (64 to 74 atoms): 18 to 50 s each on 16 vCPUs (AMD EPYC).", "RPBE single point on a slab, with a search for lower electronic states, 2 runs (64 to 74 atoms): 17 to 29 s each on 16 vCPUs (AMD EPYC).", "rev-vdW-DF2 force constants of an adsorbate by finite differences in the DFT code, 2 runs (74 atoms): 366 to 443 s each on 16 vCPUs (AMD EPYC)."]}